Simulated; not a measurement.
{"formula": "TaNi4P2", "space_group": "P4_2/mnm", "property": "electric field gradients and quadrupole couplings", "method": {"name": "r²SCAN", "program": "our DFT code", "known_error": "In our tests on 74 crystals, 83 quadrupole couplings of various elements lay typically 10% from the measured ones, and within 25% four times in five, though small ones can be far off."}, "notes": ["The gradients are for atoms at rest. Vzz is the tensor's principal value of largest size. A coupling is the size of eQVzz/h, for the isotope's tabulated quadrupole moment Q (Stone, IAEA, INDC(NDS)-0833, 2021).", "Spin–orbit coupling is left out, which can move the gradients at and beside Ta. In our tests it moved some heavy elements' by next to nothing, and Bi's in Bi₂Se₃ by over half.", "The gradient at Ni is less sure than the known error says. In our repeats of gradients over 0.3 × 10²¹ V/m² that passed our other checks, our DFT code's and VASP's sizes differed by over a quarter at 17 of 48 sites of Ni and 12 of 44 of Ir, against 4% of all others."], "caution": "Some of these results are doubtful; see the notes after them.", "structure": {"cell": {"a": 6.782, "c": 3.502}, "sites": [["Ta", "2a", 0, 0, 0], ["Ni", "8i", 0.1705, 0.5809, 0], ["P", "4f", 0.2783, 0.2783, 0]], "relaxed_in": "r²SCAN", "starting_structure": "a calculated one, made by putting other elements into a structure from the Materials Project or the Crystallography Open Database and relaxing it with the learned potential PET-OMat"}, "values": {"sites": {"Ta": {"Vzz_1e21_V_per_m2": -13.3, "asymmetry": 0.76, "isotope": "181Ta", "quadrupole_coupling_size_MHz": 1016, "highest_NQR_line_MHz": 204}, "Ni": {"Vzz_1e21_V_per_m2": -4.0, "asymmetry": 0.61, "Vzz_axis": "at right angles to c", "isotope": "61Ni", "quadrupole_coupling_size_MHz": 15.7, "highest_NQR_line_MHz": 8.3}, "P": {"Vzz_1e21_V_per_m2": 0.89, "asymmetry": 0.02}}}, "ground_state": {"method": "r²SCAN", "program": "our DFT code", "energy_above_hull_meV_per_atom": 2, "magnetic_order": "none"}, "notes_on_the_results": {"notes": ["By Löwdin's projections, Ni's d orbitals hold 8.90 electrons, and dxy + dx²−y² − (dxz + dyz)/2 − dz² is −0.09, with z along the axis of Vzz. These counts move charge from anions to cations, so they compare only between sites with like neighbours, and to about 0.03 electron. A positive imbalance makes Vzz more positive, but uneven p orbitals, which aren't counted, often outweigh it.", "At Ta and P, a coarser mesh of k-points may change the gradient by up to a quarter, or by 0.04 × 10²¹ V/m² where it is small."]}, "run_times": {"this_property": ["Our DFT code, r²SCAN single point with electric field gradients (14 atoms, 1,152 k-points): 17 s on 16 vCPUs (AMD EPYC).", "Our DFT code, r²SCAN single point with electric field gradients (14 atoms, 576 k-points): 29 s on 4 vCPUs (AMD EPYC).", "Our DFT code, r²SCAN single point (14 atoms, 576 k-points): 36 s on 4 vCPUs (AMD EPYC).", "Together these used 8.9 vCPU-minutes."]}}